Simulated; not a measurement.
{"material": "amorphous SiO₂/largely crystalline HfO₂ with an oxide layer of 75% Ti and 25% Lu", "family": "dipole layers between amorphous silica and largely crystalline hafnia", "design": {"dopant": "Ti", "codopant": "Lu", "share": 25}, "added_cations_1e14_per_cm2": {"Lu": 1.81, "Ti": 5.44}, "method": "Learned potentials made this structure. NEP89 quenched the two films, and PET-MAD relaxed them, and then, with every mass set to 25 u, melted the middle of the stack at 5000 K, held it at 3200 K for 4.5 ps, cooled it to 1400 K in 9 ps and then to 100 K, and relaxed it. r²SCAN at 500 eV (PAW, Γ point, dipole correction) then relaxed it for up to 12 steps, towards 0.12 eV/Å. Atoms tagged 0 stayed where the potentials put them, and those tagged 2 moved as one body. The undoped stacks' and crystalline oxides' values were calculated beforehand in the DFT code, with the same PAW files. A threshold shift is the vacuum step of a blank, which is the same stack with a layer of HfO₂, less this stack's.", "check_against_measurements": "This method missed its check: for six elements, differences between mean shifts were 0.32 V off, where 0.25 was allowed and predicting no change gives 0.44. That supports a large change's direction, and not its size. The other quantities are unchecked. No measured shift was compared for Lu. Measured with Ti alone, in other stacks: about +0.25 V for 1 nm of its oxide (Maeng et al., Applied Physics Letters 96, 082905, 2010).", "limits": "There is no silicon channel, gate metal or fixed charge, and the layer was put at the interface by hand. The potentials have no explicit long-range electrostatics. PET-MAD's energies favour large dipoles more than r²SCAN's do, so it probably exaggerates differences between layers. The slab's free faces can set its gap. The melt's height is fixed by an assumed volume for each oxide, which the added thickness mostly repeats.", "note": "This is one small glass. Its step scatters from glass to glass by 0.6 to 1.2 V, depending on the layer, so only the mean of many is a prediction. A state's shares are as the DFT code divides it among the atoms, and another division would give other shares.", "zero_of_the_shifts": "The blank only adds HfO₂ to HfO₂, which should shift nothing, yet its vacuum step lies 0.26 ± 0.05 V from that of the stack with no layer, for an unknown cause. So the zero of these shifts is unsure by about that much, and those from the blank were mostly more negative than the measured ones. This layer's mean shift is negative from the blank and positive from the stack with no layer, so the calculation doesn't show which way it moves a threshold.", "threshold_shift_of_all_cells_V": {"mean": -0.099, "standard_error": 0.064, "cells": 126, "mean_from_the_stack_with_no_layer": 0.167}, "r2SCAN": {"vacuum_step_hafnia_less_silica_eV": -1.844, "slab_gap_eV": 3.008, "highest_filled_state_shares": {"Si": 0.0, "O": 0.95, "Hf": 0.03, "Ti": 0.02, "Lu": 0.0}, "lowest_empty_state_shares": {"Si": 0.0, "O": 0.24, "Hf": 0.08, "Ti": 0.67, "Lu": 0.0}, "threshold_shift_V": 0.365, "largest_force_left_eV_per_angstrom": 0.056, "dopants": {"Lu": {"effective_coordination_number": 4.34, "oxygen_bond_angstrom": 2.149, "share_of_its_oxygens_on_Si": 0.8, "share_of_its_oxygens_on_Hf": 0.2}, "Ti": {"effective_coordination_number": 4.51, "oxygen_bond_angstrom": 1.873, "share_of_its_oxygens_on_Si": 0.56, "share_of_its_oxygens_on_Hf": 0.4}}, "Si_O_Si_bridges": 37, "oxygens_on_one_Si": 22, "O_O_bonds": 0}, "structure_from_the_learned_potentials": {"cell_angstrom": [10.5, 10.5, 29.0], "elements": "Si O Si O O O O O O Si O O Si O O O Si O O O Si O O O Si O O O O O Si O Si Si Si Si Si Si O O O O O Si Si O O O Si O O Si O Si Si O O Si O Si O O O O Si O O O O O Si O O Hf O O O O O O O O Hf Hf O Hf O O Hf O O O O O O O O O Hf Hf Hf Hf Hf Hf Hf O Hf O O O O O Hf Hf Hf Hf O O O Hf O O O Hf O O O Hf O O O O O Hf Hf O O O O Hf O Hf O O O Ti O O O O O O Lu O O Ti Ti Lu O Ti Ti O Ti O O O O", "tags": "00101001100001000111111100000101000011100011011011010110011001000110111021122122111211212121211222121211122111121121221122221122221212211212122111111111111111111111111", "positions_angstrom": [[4.132, 8.754, 5.96], [2.688, 8.373, 5.258], [1.164, 10.319, 11.759], [7.721, 10.191, 6.321], [10.191, 9.695, 11.341], [3.812, 10.216, 6.568], [1.936, 1.716, 6.078], [1.868, 0.91, 10.766], [9.839, 6.535, 15.93], [5.612, 3.394, 6.672], [0.353, 2.418, 8.168], [10.269, 0.332, 6.674], [8.254, 7.881, 8.495], [9.253, 2.787, 10.358], [8.756, 3.938, 7.93], [3.432, 5.638, 8.378], [9.342, 2.672, 8.762], [4.241, 10.449, 10.352], [4.728, 5.241, 13.319], [4.075, 2.569, 10.314], [8.707, 9.874, 12.102], [3.536, 7.902, 9.821], [6.669, 2.831, 10.704], [1.444, 6.36, 10.022], [0.407, 1.832, 6.63], [3.043, 1.366, 8.348], [9.001, 9.326, 8.478], [4.945, 4.82, 6.248], [0.233, 7.231, 5.58], [0.946, 0.281, 13.283], [9.237, 6.753, 6.018], [2.14, 8.979, 11.817], [8.638, 3.799, 6.304], [2.546, 6.866, 9.003], [3.883, 5.871, 6.823], [1.753, 7.31, 6.105], [3.328, 5.585, 14.181], [8.044, 2.268, 11.33], [3.351, 9.705, 15.161], [9.83, 2.774, 5.803], [2.514, 5.866, 5.928], [5.71, 3.415, 8.276], [0.371, 2.965, 13.774], [9.82, 7.901, 16.79], [7.04, 8.724, 6.102], [8.382, 2.783, 12.821], [9.107, 3.027, 18.209], [8.46, 1.379, 8.284], [5.386, 3.442, 9.905], [7.064, 6.551, 14.905], [4.424, 7.41, 6.848], [8.102, 7.044, 11.512], [5.634, 8.903, 5.298], [5.376, 5.803, 11.913], [9.286, 2.936, 14.148], [9.16, 6.843, 7.641], [8.917, 5.226, 5.59], [3.287, 1.2, 9.937], [7.981, 7.185, 9.898], [3.354, 1.25, 6.779], [6.888, 8.104, 7.624], [6.985, 5.984, 12.033], [7.098, 3.296, 6.007], [4.581, 2.198, 6.268], [8.854, 0.055, 7.434], [2.159, 5.95, 13.181], [7.994, 0.649, 11.408], [1.863, 7.658, 7.725], [5.103, 4.912, 10.591], [7.721, 8.582, 11.99], [4.193, 0.28, 14.253], [8.114, 7.74, 5.355], [9.166, 1.586, 23.688], [6.553, 8.884, 18.212], [1.282, 0.867, 15.702], [6.357, 1.584, 23.738], [9.167, 5.088, 23.685], [6.61, 6.96, 18.975], [1.427, 3.335, 21.926], [3.922, 8.585, 23.689], [9.908, 0.574, 17.626], [6.903, 2.715, 16.982], [3.599, 10.006, 19.602], [10.461, 10.333, 23.314], [1.636, 3.371, 18.802], [3.763, 3.374, 19.485], [3.917, 1.591, 23.684], [5.439, 2.284, 19.043], [7.794, 1.586, 22.215], [7.937, 1.745, 20.108], [3.958, 6.834, 21.729], [3.584, 7.273, 18.324], [9.173, 8.587, 23.688], [4.801, 10.132, 17.89], [5.474, 4.716, 19.802], [3.914, 5.089, 23.689], [6.356, 5.084, 23.739], [3.952, 3.342, 21.729], [5.256, 1.448, 17.091], [5.211, 6.835, 23.315], [3.585, 8.54, 16.688], [2.546, 5.086, 22.213], [10.249, 3.455, 19.803], [8.645, 6.652, 19.178], [7.009, 3.641, 18.922], [6.677, 3.336, 21.925], [10.464, 6.835, 23.31], [0.028, 5.493, 19.624], [5.228, 8.753, 19.89], [0.221, 1.423, 19.769], [1.646, 5.945, 17.327], [9.203, 3.334, 21.731], [4.796, 6.642, 19.799], [1.609, 6.732, 19.155], [7.794, 5.086, 22.214], [1.458, 1.355, 17.84], [9.206, 10.334, 21.731], [1.108, 5.086, 23.736], [8.129, 4.873, 20.144], [9.05, 0.22, 19.547], [1.107, 1.584, 23.742], [6.363, 8.587, 23.74], [6.68, 10.334, 21.922], [5.206, 3.336, 23.312], [3.75, 6.895, 15.126], [5.558, 8.351, 16.438], [6.682, 6.837, 21.928], [5.214, 10.334, 23.313], [1.43, 10.336, 21.926], [3.957, 10.332, 21.732], [8.262, 8.026, 17.281], [9.207, 6.837, 21.728], [2.306, 9.94, 17.951], [2.549, 8.587, 22.215], [2.543, 1.586, 22.215], [2.946, 1.43, 19.988], [2.858, 5.323, 20.116], [1.433, 6.837, 21.92], [7.451, 0.297, 17.852], [10.457, 3.334, 23.315], [3.946, 4.45, 17.78], [7.799, 8.586, 22.216], [1.114, 8.584, 23.738], [2.373, 8.485, 20.172], [7.909, 5.276, 17.681], [3.97, 8.903, 11.27], [9.52, 6.639, 12.063], [8.71, 4.115, 15.036], [2.873, 4.267, 15.088], [3.265, 1.586, 13.922], [8.195, 8.798, 19.855], [9.139, 1.597, 15.183], [1.009, 6.982, 11.88], [0.009, 9.012, 15.858], [4.883, 7.375, 12.032], [10.399, 10.484, 14.793], [8.232, 5.667, 15.871], [5.56, 7.821, 14.286], [1.079, 3.039, 16.437], [1.825, 2.445, 14.767], [2.346, 4.351, 17.008], [5.417, 0.8, 15.204], [8.532, 1.716, 16.986], [4.723, 9.766, 13.064], [8.975, 10.009, 13.678], [10.432, 7.737, 18.331], [3.372, 1.99, 17.245]]}, "structure_after_r2SCAN": {"cell_angstrom": [10.5, 10.5, 29.0], "elements": "Si O Si O O O O O O Si O O Si O O O Si O O O Si O O O Si O O O O O Si O Si Si Si Si Si Si O O O O O Si Si O O O Si O O Si O Si Si O O Si O Si O O O O Si O O O O O Si O O Hf O O O O O O O O Hf Hf O Hf O O Hf O O O O O O O O O Hf Hf Hf Hf Hf Hf Hf O Hf O O O O O Hf Hf Hf Hf O O O Hf O O O Hf O O O Hf O O O O O Hf Hf O O O O Hf O Hf O O O Ti O O O O O O Lu O O Ti Ti Lu O Ti Ti O Ti O O O O", "tags": "00101001100001000111111100000101000011100011011011010110011001000110111021122122111211212121211222121211122111121121221122221122221212211212122111111111111111111111111", "positions_angstrom": [[4.132, 8.754, 5.96], [2.688, 8.373, 5.258], [1.218, 10.462, 11.704], [7.721, 10.191, 6.321], [10.262, 9.694, 11.397], [3.812, 10.216, 6.568], [1.936, 1.716, 6.078], [1.867, 1.035, 10.679], [10.121, 6.916, 15.709], [5.612, 3.394, 6.672], [0.353, 2.418, 8.168], [10.269, 0.332, 6.674], [8.254, 7.881, 8.495], [9.281, 2.79, 10.347], [8.756, 3.938, 7.93], [3.432, 5.638, 8.378], [9.342, 2.672, 8.762], [4.27, 10.53, 10.255], [4.811, 5.358, 13.128], [4.082, 2.666, 10.306], [8.822, 9.944, 12.242], [3.515, 7.922, 9.821], [6.678, 2.814, 10.703], [1.416, 6.374, 9.996], [0.407, 1.832, 6.63], [3.043, 1.366, 8.348], [9.001, 9.326, 8.478], [4.945, 4.82, 6.248], [0.233, 7.231, 5.58], [0.977, 0.586, 13.15], [9.237, 6.753, 6.018], [2.247, 9.188, 11.793], [8.638, 3.799, 6.304], [2.546, 6.866, 9.003], [3.883, 5.871, 6.823], [1.753, 7.31, 6.105], [3.548, 5.969, 13.991], [8.076, 2.334, 11.342], [3.486, 10.116, 14.928], [9.83, 2.774, 5.803], [2.514, 5.866, 5.928], [5.71, 3.415, 8.276], [0.582, 3.321, 13.486], [10.138, 8.282, 16.56], [7.04, 8.724, 6.102], [8.45, 3.045, 12.736], [9.396, 3.468, 17.925], [8.46, 1.379, 8.284], [5.426, 3.487, 9.894], [7.35, 6.843, 14.675], [4.424, 7.41, 6.848], [8.195, 7.119, 11.556], [5.634, 8.903, 5.298], [5.515, 5.926, 11.785], [9.518, 3.256, 13.915], [9.16, 6.843, 7.641], [8.917, 5.226, 5.59], [3.309, 1.298, 9.917], [8.021, 7.311, 9.955], [3.354, 1.25, 6.779], [6.888, 8.104, 7.624], [7.114, 6.009, 11.998], [7.098, 3.296, 6.007], [4.581, 2.198, 6.268], [8.854, 0.055, 7.434], [2.356, 6.409, 13.058], [8.091, 0.724, 11.569], [1.863, 7.658, 7.725], [5.243, 5.007, 10.482], [7.798, 8.643, 12.151], [4.347, 0.624, 13.98], [8.114, 7.74, 5.355], [9.452, 2.047, 23.388], [6.846, 9.336, 17.882], [1.547, 1.291, 15.463], [6.644, 2.045, 23.438], [9.453, 5.549, 23.385], [6.909, 7.424, 18.655], [1.714, 3.796, 21.626], [4.209, 9.046, 23.389], [10.182, 0.978, 17.3], [7.169, 3.126, 16.688], [3.896, 10.463, 19.283], [10.748, 10.794, 23.014], [1.912, 3.819, 18.524], [4.037, 3.834, 19.183], [4.204, 2.052, 23.384], [5.692, 2.74, 18.719], [8.081, 2.046, 21.915], [8.212, 2.204, 19.814], [4.245, 7.295, 21.429], [3.893, 7.729, 18.052], [9.459, 9.048, 23.388], [5.094, 10.577, 17.571], [5.754, 5.177, 19.481], [4.201, 5.549, 23.389], [6.642, 5.545, 23.439], [4.238, 3.803, 21.429], [5.486, 1.885, 16.764], [5.498, 7.296, 23.014], [3.886, 8.887, 16.35], [2.832, 5.547, 21.913], [10.533, 3.9, 19.523], [8.926, 7.105, 18.944], [7.28, 4.077, 18.635], [6.964, 3.796, 21.625], [10.75, 7.296, 23.01], [0.328, 5.919, 19.366], [5.531, 9.212, 19.589], [0.483, 1.858, 19.461], [1.937, 6.448, 17.051], [9.49, 3.795, 21.431], [5.112, 7.118, 19.509], [1.908, 7.19, 18.898], [8.08, 5.546, 21.914], [1.733, 1.762, 17.572], [9.492, 10.795, 21.43], [1.394, 5.547, 23.436], [8.405, 5.314, 19.862], [9.309, 0.658, 19.236], [1.393, 2.045, 23.442], [6.65, 9.048, 23.44], [6.967, 10.795, 21.622], [5.493, 3.796, 23.012], [4.108, 7.268, 14.86], [5.865, 8.811, 16.092], [6.968, 7.298, 21.628], [5.5, 10.794, 23.013], [1.717, 10.797, 21.626], [4.243, 10.793, 21.432], [8.583, 8.531, 16.985], [9.493, 7.298, 21.428], [2.585, 10.383, 17.692], [2.836, 9.047, 21.915], [2.83, 2.047, 21.915], [3.224, 1.881, 19.685], [3.146, 5.781, 19.829], [1.72, 7.298, 21.62], [7.756, 0.732, 17.619], [10.744, 3.795, 23.015], [4.164, 4.872, 17.465], [8.085, 9.046, 21.916], [1.4, 9.045, 23.438], [2.667, 8.94, 19.882], [8.189, 5.702, 17.431], [4.047, 9.003, 11.18], [9.607, 6.724, 12.107], [9.028, 4.418, 14.878], [3.036, 4.663, 14.875], [3.402, 1.913, 13.6], [8.485, 9.232, 19.599], [9.395, 1.923, 14.933], [1.047, 7.252, 11.777], [0.521, 9.315, 15.714], [5.12, 7.535, 11.872], [10.632, 10.813, 14.757], [8.543, 6.003, 15.632], [6.0, 8.232, 13.972], [1.28, 3.447, 16.184], [2.05, 2.866, 14.505], [2.526, 4.79, 16.764], [5.582, 1.212, 14.88], [8.808, 2.182, 16.714], [4.881, 10.027, 12.857], [9.133, 10.077, 13.804], [10.69, 8.14, 18.125], [3.62, 2.421, 16.919]]}, "run_times": ["melt and quench of 2 cells with the learned potential PET-MAD, 64 runs (167 atoms): 2,076 to 5,847 s each on 4 vCPUs (AMD EPYC, Intel Xeon).", "r²SCAN relaxation, 128 runs (167 atoms): 122 to 1,165 s each on 16 vCPUs (AMD EPYC, Intel Xeon).", "HSE06 single point, 4 runs (167 atoms): 754 to 1,381 s each on 16 vCPUs (Intel Xeon)."]}